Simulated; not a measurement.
{"formula": "GeHSe", "space_group": "Immm", "property": "effective masses", "method": {"name": "r²SCAN+rVV10 without spin–orbit coupling or phonons, as the bare bands' conductivity masses, averaged over each edge's carriers at 300 K", "program": "The DFT code and BoltzTraP2 26.3.1", "known_error": "In our tests against HSE06 with spin–orbit coupling, r²SCAN's mean masses were 8% off for the electrons of 12 semiconductors and 13% off for the holes of nine, which were mostly too light."}, "notes": ["The layers lie in the ab plane.", "A carrier's mass is the harmonic mean over directions.", "The distance to the next band is the least at one k-point, among the states within 0.1 eV of the edge.", "Coordinates of k are in the reciprocal axes of the conventional cell."], "caution": "Some of these results are doubtful; see the notes after them.", "values": {"electron_mass_mₑ": 0.2, "electron_masses_by_direction_mₑ": {"along b": 0.12, "along a": 0.16, "along c": 4.6}, "electron_mass_within_layers_mₑ": 0.14, "electron_density_of_states_mass_mₑ": 0.85, "effective_density_of_conduction_states_at_300_K_per_cm3": 2e+19, "conduction_bottom_at": "near k = (0.4, 0, 1)", "distance_to_the_next_conduction_band_eV": 0.05, "hole_mass_mₑ": 0.13, "hole_masses_by_direction_mₑ": {"along a": 0.064, "along b": 0.12, "along c": 13}, "hole_mass_within_layers_mₑ": 0.084, "hole_density_of_states_mass_mₑ": 0.64, "effective_density_of_valence_states_at_300_K_per_cm3": 1.3e+19, "valence_top_at": "near k = (0, 0.39, 1)", "distance_to_the_next_valence_band_eV": 0.99}, "structure": {"cell": {"a": 4.006, "b": 4.035, "c": 15.631}, "sites": [["Ge", "4i", 0, 0, 0.1727], ["H", "4e", 0.4068, 0, 0], ["Se", "4i", 0, 0, 0.3307]], "relaxed_in": "r²SCAN+rVV10", "starting_structure": "a calculated one from the Alexandria database"}, "ground_state": {"method": "r²SCAN+rVV10", "program": "dft", "energy_above_hull_meV_per_atom": 102, "magnetic_order": "none"}, "notes_on_the_results": {"notes": ["A check of the slopes at some points suggests that the interpolation makes the electrons about 12% too heavy.", "The remaining notes are on the crystal's structure and ground state.", "At its size, the gap in r²SCAN+rVV10 is typically 20 to 40% too narrow, by our tests, and can be under half the real one."]}, "run_times": {"this_property": ["r²SCAN+rVV10 single point with band energies, 3 runs (6 atoms, 64 k-points): from 8 s (bands at 1 k-point) to 13 s (bands at 164 k-points) on 4 vCPUs (Intel Xeon), summing to 30 s.", "r²SCAN+rVV10 single point with band energies, 4 runs (6 atoms, 64 k-points): from 8 s (bands at 253 k-points) to 14 s (bands at 256 k-points) on 16 vCPUs (Intel Xeon), summing to 45 s.", "BoltzTraP2, band interpolation and Boltzmann transport (6 atoms, 3 bands, 732 irreducible k-points): 45 s on 4 vCPUs (AMD EPYC).", "Together these used 17 vCPU-minutes."]}}